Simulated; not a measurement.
{"material": "amorphous Sc₂O₃", "defect": "interstitial Na", "method": "These results are calculated by density functional theory, in the hybrid HSE06 unless a key names another functional. The film is modelled by 6 periodic cells, with no surface, which were chosen from 11 for a low energy and a wide gap. First the learned potential PET-MAD-S 1.6 quenched them from the melt at about 300 K/ps, with springs to keep hot anions from pairing. r²SCAN then aged each by keeping whichever of over 100 local disturbances lowered it, and r²SCAN+rVV10 relaxed it to zero stress. Plain r²SCAN then relaxed its atoms once more. Each site is a random hollow of a cell. The film only relaxes about the defect, and isn't melted or annealed with it, so an impurity that was there during growth may be bonded otherwise. The search can move the defect by a bond or more, and to another place at each charge. Our plane-wave PAW DFT code relaxed each charge at fixed volume and spin, first in r²SCAN (500 eV) from distorted starts and from the neighbouring charges' structures, and then in HSE06 (450 eV) from the best of those, at Γ. Spin–orbit coupling and zero-point motion are left out. Charged cells have Kumagai and Oba's correction, and vertical levels that of Gake et al., both in our own code, with the film's dielectric constants from perturbation theory in r²SCAN, at Γ in one to three of its cells.", "known_error": "In our tests, mostly on vacancies, H and main-group guests in oxides and nitrides, a site's thermodynamic level in HSE06 moved by 0.05 eV in VASP at the same structures (root mean square), by 0.2 in a cell four times as large, and by 0.2 with 60% more starts, which moved a mean of six sites by 0.1. Most hardly moved, and a few by 1 eV or more. Those starts moved HSE06's vertical levels by 0.4 eV, and formation energies in both HSE06 and r²SCAN by 0.2, apart from two sites in Si₃N₄. Where we compared them, HSE06's gaps of such cells lay from about 1.5 eV under measured ones (SiO₂ and AlN) to about 1 over (Nb₂O₅), so whether a level near an edge is in a real film's gap isn't settled.", "check_against_measurements": "In HSE06, eleven vertical levels in amorphous oxides were 0.9 eV from measured absorption, photoemission and detrapping energies (root mean square), which misses our bar of 0.6, though an absorption also has the attraction that these leave out. The error in a change was 1.2 eV, against 2.1 for predicting none. HSE06's thermodynamic levels in two silicate glasses failed against redox potentials in melts: under 80% of pairs were in order, and changes were worse than predicting none. A melt compensates each charge and these cells don't, and the errors follow the defect's charge, by about 1 eV for each unit.", "definitions": "A level is the Fermi level at which two relaxed charges are equal in energy, whatever barrier lies between them. A vertical level keeps the atoms of its first charge, and has no attraction between electron and hole. Each method's edges are its own highest filled and lowest empty levels of the same cell with nothing added. They can be tail states, and they and the film's own traps can lie on the miscoordinated atoms that a fast quench leaves. U is the level at which a charge gains an electron less that at which it loses one. It is given only at sites where every carrier is on or beside the defect, and the spin on the Na changes in both steps with no bond between anions made or broken, so its mean needn't be the difference of the mean levels. A carrier counts as spread if under about half of it lies in a sphere of 15 atoms' volume. So small a cell can't hold a shallow, hydrogen-like state. A state with no unpaired electron is spin-restricted. Each method has its own state of each charge, which is the lowest that it found, except that one with a spread carrier has to be 0.7 eV lower to count, and one with a carrier trapped elsewhere 0.5 eV. Charges that weren't tried can be lower, as the film itself can trap further carriers. A bond is any contact within 0.45 Å of the covalent radii's sum that no third atom bridges at over 80°. Formation energies have the Fermi level at the method's own valence edge, and exchange atoms with bcc Na. They leave out what the glass itself gained, where undoing the defect shows a gain. If the Na held all the change, its formal valence would be the charge.", "charges_tried": ["+1", "0"], "sites": 6, "levels": [{"charges": "+1/0", "above_valence_edge_in_hse06_ev": {"mean": 4.82, "standard_deviation": 0.12, "sites": 6}, "below_conduction_edge_in_hse06_ev": {"mean": 0.66, "standard_deviation": 0.13, "sites": 6}, "above_valence_edge_by_site_in_hse06_ev": [4.77, 4.98, 4.63, 4.88, 4.88, 4.8], "above_valence_edge_in_r2scan_ev": {"mean": 3.94, "standard_deviation": 0.14, "sites": 6}, "notes_on_hse06": ["At all 6 sites a carrier lies mainly on the film's atoms beyond the defect's first neighbours at charge 0, in a trap that the film has anyway or that the defect made."]}], "states_in_hse06": [{"charge": "+1", "sites_where_it_is_the_lowest_of_the_charges_tried_somewhere_in_the_gap": 6, "sites_by_unpaired_electrons": {"0": 6}, "bonds_of_the_added_Na": {"O": {"mean_number": 5.5, "mean_length_angstrom": 2.38}}, "formation_energy_in_r2scan_ev": {"mean": -3.17, "standard_deviation": 0.42, "sites": 6}}, {"charge": "0", "sites_by_where_its_carriers_lie": {"some trapped elsewhere in the film": 6}, "sites_where_it_is_the_lowest_of_the_charges_tried_somewhere_in_the_gap": 6, "sites_by_unpaired_electrons": {"1": 6}, "sites_by_element_with_most_spin": {"Sc": 6}, "spin_on_the_added_Na_where_the_state_has_unpaired_electrons": {"mean": 0.0, "standard_deviation": 0.0, "sites": 6}, "bonds_of_the_added_Na": {"O": {"mean_number": 5.3, "mean_length_angstrom": 2.36}}, "formation_energy_in_r2scan_ev": {"mean": 0.77, "standard_deviation": 0.41, "sites": 6}}], "film": {"cells": 6, "atoms_in_a_cell": {"O": 63, "Sc": 42}, "atoms_of_all_its_cells_by_number_of_bonds_in_r2scan": {"O": {"3": 54, "4": 289, "5": 35}, "Sc": {"5": 50, "6": 171, "7": 31}}, "density_in_r2scan_rvv10_g_per_cm3": 3.82, "static_dielectric_constant_in_r2scan": 20.23, "electronic_dielectric_constant_in_r2scan": 4.37, "gap_in_hse06_ev": 5.48, "gap_in_r2scan_ev": 4.2, "cells_found_to_trap_one_hole_stably_with_nothing_added_in_hse06": "6 of 6", "level_of_that_hole_above_valence_edge_in_hse06_ev": {"mean": 0.9, "standard_deviation": 0.07, "sites": 6}, "cells_found_to_trap_one_electron_stably_with_nothing_added_in_hse06": "6 of 6", "level_of_that_electron_above_valence_edge_in_hse06_ev": {"mean": 4.99, "standard_deviation": 0.14, "sites": 6}}, "run_times": ["a batch of r²SCAN relaxations in our DFT code, 52 runs (105 to 106 atoms): 13 to 713 s each on 16 vCPUs (AMD EPYC, Intel Xeon).", "a batch of HSE06 relaxations in our DFT code, 25 runs (105 to 106 atoms): 34 to 570 s each on 16 vCPUs (AMD EPYC)."]}